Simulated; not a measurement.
{"formula": "Sc4CoRhCu2", "space_group": "R-3m", "property": "electric field gradients and quadrupole couplings", "method": {"name": "r²SCAN", "program": "dft", "known_error": "In our tests on 74 crystals, none a known magnet or with a U, 83 quadrupole couplings lay typically 10% from the measured ones, but small ones can be far off, and in four salts with nearly degenerate d orbitals Fe's Mössbauer splittings were mostly 1.6 to 3 times too large."}, "notes": ["The gradients are for atoms at rest. Vzz is the tensor's principal value of largest size. A coupling is the size of eQVzz/h, for the isotope's tabulated quadrupole moment Q (Stone, IAEA, INDC(NDS)-0833, 2021). A site's number counts its element's sites in the structure's order.", "The gradients are those of the magnetic state, whose order, uneven filling of the orbitals or slight distortion can give a site a gradient or an asymmetry that the structure's symmetry forbids. Where it makes a site's atoms differ, the largest is given. An NQR line leaves out the hyperfine field of that order, which would split it.", "The remaining notes are on the crystal's structure and ground state.", "r²SCAN puts the magnetic metals Cr, Fe and Co too low in energy beside many of their compounds, so one that has been made can seem unstable, most of all where that element is among its competing phases.", "r²SCAN can give a metal moments that are too large, or that the real one lacks, and can choose the wrong order."], "caution": "Some of these results are doubtful; see the notes after them.", "structure": {"cell": {"a": 4.539, "c": 22.257}, "sites": [["Sc", "6c", 0, 0, 0.1238], ["Sc", "6c", 0, 0, 0.3739], ["Co", "3a", 0, 0, 0], ["Rh", "3b", 0, 0, 0.5], ["Cu", "6c", 0, 0, 0.2512]], "relaxed_in": "r²SCAN", "starting_structure": "a calculated one from the Alexandria database"}, "values": {"sites": {"Sc1": {"Vzz_1e21_V_per_m2": 0.33, "asymmetry": 0.0, "isotope": "45Sc", "quadrupole_coupling_size_MHz": 1.75, "highest_NQR_line_MHz": 0.375}, "Sc2": {"Vzz_1e21_V_per_m2": -0.3, "asymmetry": 0.0, "isotope": "45Sc", "quadrupole_coupling_size_MHz": 1.62, "highest_NQR_line_MHz": 0.346}, "Co": {"Vzz_1e21_V_per_m2": 0.61, "asymmetry": 0.0, "isotope": "59Co", "quadrupole_coupling_size_MHz": 6.18, "highest_NQR_line_MHz": 1.32}, "Rh": {"Vzz_1e21_V_per_m2": -1.08, "asymmetry": 0.0}, "Cu": {"Vzz_1e21_V_per_m2": 0.2, "asymmetry": 0.0, "Vzz_axis": "along c (towards a neighbouring Sc)", "isotope": "63Cu", "quadrupole_coupling_size_MHz": 1.06, "highest_NQR_line_MHz": 0.53}}}, "ground_state": {"method": "r²SCAN", "program": "dft", "energy_above_hull_meV_per_atom": 22, "magnetic_order": "ferromagnetic", "kind_of_order_is_decided_in_this_method": false}, "notes_on_the_results": {"notes": ["At Cu, a coarser mesh of k-points changes the gradient by 7%.", "By Löwdin's projections, Cu's d orbitals hold 9.69 electrons, and dxy + dx²−y² − (dxz + dyz)/2 − dz² is 0.00, with z along the axis of Vzz. These counts move charge from anions to cations, so they compare only between sites with like neighbours, and to about 0.03 electron. A positive imbalance makes Vzz more positive, but uneven p orbitals, which aren't counted, often outweigh it.", "At Sc1, Sc2, Co and Rh, a coarser mesh of k-points may change the gradient by up to a quarter, or by 0.04 × 10²¹ V/m² where it is small.", "The remaining notes are on the crystal's structure and ground state.", "The magnetic order is undecided, since the lowest states are too close to rank with confidence."]}, "run_times": {"this_property": ["r²SCAN single point with electric field gradients, 2 runs (8 atoms, spin-polarised): 32 s (1,372 k-points) and 73 s (2,916 k-points) on 16 vCPUs (AMD EPYC).", "r²SCAN single point (8 atoms, 1,600 k-points, spin-polarised): 44 s on 16 vCPUs (AMD EPYC).", "Together these used 40 vCPU-minutes."]}}